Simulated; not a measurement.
{"formula": "Fe2ZrF8", "space_group": "C2/m", "property": "magnetocrystalline anisotropy and orbital moments", "method": {"name": "r²SCAN with spin–orbit coupling, by second variation with a local stand-in for r²SCAN's exchange–correlation kernel in the spins' response", "program": "dft", "known_error": "On insulators with first-row d³ or high-spin d⁵ ions in our tests, it missed the measured anisotropy by up to 0.35 meV per magnetic atom."}, "notes": ["The finest k-mesh has 1,176 points, with 163 empty bands and a smearing of 0.1 eV.", "In the calculated order, spins are opposed in half of the Fe–Fe pairs at 3.17 Å and in all at 4.38 Å. The real crystal's pattern can be another.", "An element's sites are numbered as they come in the structure.", "The remaining notes are on the crystal's structure and ground state.", "In our tests on five chlorides and bromides, the gap in r²SCAN with a U was up to 1.5 eV too narrow. We have tested no fluoride, whose gap may be several eV too narrow.", "r²SCAN+U can choose the wrong magnetic order, or give one to a crystal that really has none."], "caution": "Some of these results are doubtful; see the notes after them.", "structure": {"cell": {"a": 9.479, "b": 7.106, "c": 4.376, "beta": 95.19}, "sites": [["Fe", "4i", 0.3785, 0, 0.7255], ["Zr", "2a", 0, 0, 0], ["F", "4i", 0.1713, 0, 0.7542], ["F", "4i", 0.409, 0, 0.2383], ["F", "8j", 0.1006, 0.2046, 0.2514]], "relaxed_in": "r²SCAN+U (U = 2.5 eV on Fe)", "starting_structure": "a calculated one from the Alexandria database"}, "values": {"anisotropy_constant_MJ_per_m3": null}, "ground_state": {"method": "r²SCAN+U", "program": "dft", "energy_above_hull_meV_per_atom": 70, "magnetic_order": "antiferromagnetic"}, "notes_on_the_results": {"notes": ["None of the figures below is given as a value, since r²SCAN loses the gap that the crystal has in its ground state.", "Spin–orbit coupling is added to the collinear state by second variation. In r²SCAN the spin moments within atomic spheres are Fe ±3.42, F1 ±0.03, F2 ±0.05 μB. This calculation leaves out the U, so its moments and gap differ from the ground state's.", "The easiest direction comes out as [0.12 0 1]. Spins along b cost 0.352 meV per magnetic atom more, and along [1 0 −0.39], the hardest, 0.383. The barrier between the first two is K = 0.77 MJ/m³, to within about 0.87 from the k-points and their smearing.", "Orbital moments within atomic spheres, in second variation, with the spins along [0.12 0 1] and then along b, and positive where parallel to the atom's spin: Fe 0.101 and 0.061 μB."]}, "run_times": {"this_property": ["r²SCAN single point with force-theorem magnetic anisotropy, 3 runs (22 atoms, spin-polarised): from 39 s (32 k-points) to 5.8 min (147 k-points, 1,176-point k-mesh for the non-self-consistent bands) on 16 vCPUs (AMD EPYC), summing to 7.8 min.", "pymatgen, Ewald sums of magnetic dipoles: 2 s on 4 vCPUs (AMD EPYC).", "Together these used 2.1 vCPU-hours."]}}